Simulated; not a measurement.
{"formula": "Ag2Bi2SeS3", "space_group": "Imm2", "property": "dielectric response", "method": {"name": "r²SCAN perturbation theory, at 0 K", "program": "dft", "known_error": "In our tests of r²SCAN on salts of Pb or Bi, without spin–orbit coupling, the electronic permittivity was typically 26% too low where it was over 10 (6 crystals)."}, "notes": ["r²SCAN can greatly overstate the polar distortion of a salt of Pb or Bi, and the frequencies and the static permittivity may then be well off.", "The indices and the reflectance, at normal incidence, hold well below the gap and above the vibrations, and the polarisability is by Clausius and Mossotti's relation. A single permittivity is a mean over directions, and the single index and the reflectance follow from the mean electronic permittivity. The principal indices are listed lowest first, and the birefringence is their spread.", "Tensors have x along a and y in the plane of a and b, and a Born tensor is that of the atom at its site's listed position, with a row for each direction of the field. An element's sites are numbered in the structure's order.", "The listed frequencies are harmonic, at Γ and transverse, with each degenerate set given once, and a negative one is imaginary. Stability away from Γ wasn't calculated.", "The remaining notes are on the crystal's structure and ground state.", "r²SCAN puts Cu's and Ag's filled d levels too high, so such a compound's gap is typically 0.6 to 1.1 eV too narrow, and can close.", "With spin–orbit coupling a gap in r²SCAN is usually too narrow, so it needn't be nearer the real one than the gap without."], "caution": "Some of these results are doubtful; see the notes after them.", "structure": {"cell": {"a": 5.582, "b": 5.706, "c": 11.679}, "sites": [["Ag", "2a", 0, 0, 0], ["Ag", "2b", 0, 0.5, 0.2339], ["Bi", "2a", 0, 0, 0.4938], ["Bi", "2b", 0, 0.5, 0.7462], ["Se", "2a", 0, 0, 0.7532], ["S", "2a", 0, 0, 0.2587], ["S", "2b", 0, 0.5, 0.5105], ["S", "2b", 0, 0.5, 0.9956]], "relaxed_in": "r²SCAN", "starting_structure": "a calculated one from the Materials Project"}, "values": {"static_permittivity": null, "electronic_permittivity": 27.4, "ionic_permittivity": null, "refractive_index": 5.24, "principal_refractive_indices": [3.966, 5.332, 6.175], "birefringence": 2.209, "reflectance_below_the_gap": 0.462, "electronic_polarisability_Å3_per_formula_unit": 39.9, "static_permittivity_tensor": null, "electronic_permittivity_tensor": [[28.4, 0, 0], [0, 38.1, 0], [0, 0, 15.7]], "born_charges_e": [{"site": "Ag1", "mean": 2.2, "tensor": [[2.31, 0, 0], [0, 2.44, 0], [0, 0, 1.84]]}, {"site": "Ag2", "mean": 2.14, "tensor": [[2.38, 0, 0], [0, 2.38, 0], [0, 0, 1.65]]}, {"site": "Bi1", "mean": 7.24, "tensor": [[8.52, 0, 0], [0, 7.15, 0], [0, 0, 6.04]]}, {"site": "Bi2", "mean": 7.67, "tensor": [[7.32, 0, 0], [0, 9.77, 0], [0, 0, 5.92]]}, {"site": "Se", "mean": -5.19, "tensor": [[-1.18, 0, 0], [0, -10.94, 0], [0, 0, -3.45]]}, {"site": "S1", "mean": -4.56, "tensor": [[-8.29, 0, 0], [0, -1.29, 0], [0, 0, -4.1]]}, {"site": "S2", "mean": -4.46, "tensor": [[-1.29, 0, 0], [0, -7.97, 0], [0, 0, -4.12]]}, {"site": "S3", "mean": -5.03, "tensor": [[-9.76, 0, 0], [0, -1.54, 0], [0, 0, -3.78]]}], "infrared_active_frequencies_cm-1": [-110, -96, -17, 29, 36, 37, 39, 48, 53, 59, 72, 76, 91, 92, 126, 136, 140, 148, 156, 192, 211], "permittivity_that_each_adds": null, "other_optical_frequencies_cm-1": [], "highest_polar_longitudinal_frequency_cm-1": 229}, "ground_state": {"method": "r²SCAN", "program": "dft", "energy_above_hull_meV_per_atom": 49, "magnetic_order": "none"}, "notes_on_the_results": {"notes": ["The least direct gap is only 0.37 eV in r²SCAN, whose gaps are usually too narrow, and spin–orbit coupling is left out, so the electronic permittivity and the figures that follow from it may be far off.", "The static permittivity is too unsure to count as a result. A vibration at Γ is imaginary, at 110i cm⁻¹, so in r²SCAN the crystal would distort, unless zero-point motion or heat holds it. The ions' response holds only at a minimum. Moving the atoms along the vibration at 110i cm⁻¹ would lower the space group to Cm. From the electrons and the real vibrations alone, the static permittivity would be 82.9 along a, 94.2 along b and 111 along c, with a mean of 96.2. That leaves out a polar vibration that came out imaginary or at zero, so a real crystal's value may be far higher for a field along that vibration's dipole.", "The lowest optical vibration's kinetic energy is 85% S, and the highest one's 98% S.", "By site, the lowest vibration's kinetic energy is 66% S3 and 17% S1.", "Spin–orbit coupling closes the gap in r²SCAN, so these values, which leave it out, may be far off.", "The remaining notes are on the crystal's structure and ground state.", "Spin–orbit coupling takes the ground state's density of states at the Fermi level from 0.00 to 0.03 per eV per atom."]}, "run_times": {"this_property": ["r²SCAN DFPT Γ-point phonons, permittivity and Born charges with their ground state (8 atoms, 200 k-points, 1,350-point k-mesh for the density and further k-points of its own for the field's response): 77 s on 16 vCPUs (AMD EPYC)."]}}